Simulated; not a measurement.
{"formula": "Zn2Ge2As3P", "space_group": "C2", "property": "point defect", "of": {"defect": "Sb on Ge's site"}, "method": {"name": "r²SCAN supercell at one k-point, searched from several starting structures in PBEsol, corrected for its size, and set against HSE06's band edges", "program": "VASP 6.6.1, with our DFT code for the band edges and the permittivity, and pydefect 0.10.1 for the correction", "known_error": "Twenty donors' levels were 0.15 eV from measured ones on average, but the seven deeper than 0.1 eV were 0.4 off and the worst 1.4; formation energies were 0.5 eV off for Schottky and Frenkel pairs, nearly all in halides, and a like calculation of neutral oxygen vacancies was 0.8 eV off."}, "notes": ["Charges from +1 to −3 were calculated, in a supercell of 48 atoms whose images lie 10.5 Å apart. There, at one mean-value k-point, away from Γ, VASP relaxed 16 defect structures with PBEsol, and then, with r²SCAN, the best at each charge that the defect held. A relaxation stops, often at its first step in the second functional, once it is predicted to gain under 4 meV more in the first or 8 meV in the second, and that gain is counted. One that runs out of steps may have up to 50 meV left. The size correction (after Kumagai and Oba) uses a static permittivity of 14.0 to 14.5 by axis.", "Only the nearest neighbours are listed, so longer bonds may be left out."], "caution": "Some of these results are doubtful; see the notes after them.", "structure": {"cell": {"a": 12.393, "b": 5.625, "c": 5.605, "beta": 116.63}, "sites": [["Zn", "4c", 0.1208, 0, 0.8612], ["Ge", "4c", 0.1236, 0.4862, 0.3786], ["As", "2a", 0, 0.7392, 0], ["As", "4c", 0.2499, 0.2404, 0.2488], ["P", "2b", 0, 0.2484, 0.5]], "relaxed_in": "r²SCAN", "starting_structure": "a calculated one from the Open Quantum Materials Database"}, "values": {"host_band_gap_eV": 1.35, "stable_charges": [1, 0], "transition_levels": [{"charges": "+1/0", "above_valence_band_eV": 1.13, "below_conduction_band_eV": 0.22}], "formation_energy_with_fermi_level_at_valence_band_top_eV": {"+1": 0.33, "0": 1.46, "-1": 2.92, "-2": 4.85}, "formation_energy_with_fermi_level_in_mid_gap_eV": 1.0, "growth_for_these_energies": {"favours_the_defect": "most", "chemical_potentials_from_elements_at_0_K_eV": {"Sb": 0.0, "Ge": -0.17}, "in_equilibrium_with": ["elemental Sb", "solid ZnGeAs₂ from the Materials Project", "solid ZnP₂ from the Materials Project"]}, "unpaired_electrons": {"+1": 0, "0": 1}, "capture_of_a_carrier": {"charge_before": 0, "captures": "hole", "zero_phonon_line_eV": 1.13, "relaxation_energy_eV": 0.19, "mean_phonon_energy_meV": 26, "huang_rhys_factor": 7.4, "classical_barrier_to_nonradiative_capture_eV": 1.16, "emission_peak_if_radiative_eV": 0.94, "emission_width_at_300_K_eV": 0.24}}, "ground_state": {"method": "r²SCAN", "program": "our DFT code", "energy_above_hull_meV_per_atom": 3, "magnetic_order": "none"}, "notes_on_the_results": {"notes": ["Aligned by the mean electrostatic potential, HSE06's valence-band top lies 0.21 eV below r²SCAN's, and its conduction-band bottom 0.23 eV above r²SCAN's, whose gap is 0.92 eV with the supercell's settings. Unless it is said below, a deep level stays put while those edges move, so its depth changes by that edge's shift.", "No negative state was found to be stable in the gap (though the crossing (0/−1) lies only 0.11 eV inside the conduction band).", "At a charge of +1, it has 1 P at 2.50 Å and 3 As at 2.60 Å, where Ge had 1 P at 2.35 Å and 3 As at 2.44 Å. At a charge of 0, with one unpaired electron and 71% of the atoms' spin on one P, two As and one Sb, it has 1 P at 2.60 Å and 3 As at 2.65 Å, where Ge had 1 P at 2.35 Å and 3 As at 2.44 Å.", "At a charge of −1 it or the atoms near it can rearrange, but the best such structure that was found misses being stable by 0.11 eV where it comes nearest: it has 1 P at 2.55 Å, 2 As at 2.60 Å and 1 Zn at 3.09 Å, where Ge had 1 P at 2.35 Å and 3 As at 2.44 Å, and lies 1.1 Å off the site.", "These energies put the crystal 3 meV per atom above its competing phases of other formulas, which is within the functional's error, so it is taken as level with them, which narrows the chemical potentials' range or fixes them.", "At a charge of 0 the defect can capture a hole from the valence-band top, which frees 1.13 eV. The atoms then move, by 2.7 amu^½ Å in mass-weighted distance, and give 0.19 eV to phonons, so the emission peaks at 0.94 eV. By the forces that set off that motion, the phonons' mean energy is 26 meV, and so the Huang–Rhys factor is 7.4. That makes the band 0.16 eV wide at half its height in the cold, and 0.24 eV at 300 K. The two states' parabolas cross 1.2 eV up, which is the classical barrier to capture without light. Any error in HSE06's gap passes into these energies. Stiff modes rule the phonons' mean energy, so the Huang–Rhys factor is a lower bound. In our tests in GaN, this method's emission peaks were 0.15 to 0.9 eV too low.", "These further numbers aren't settled. At a charge of 0 the search for a trapped electron found one that is bound by 0.14 eV, but only 19% of it lies on its leading atom. The distortion that traps the electron costs 0.18 eV, so that its light would peak at 1.03 eV.", "With the Fermi level at the valence-band top, the formation energy is 6.70 eV at a charge of −3. By these runs that charge is never stable, and in a larger cell the defect may not keep it.", "The remaining notes are on the crystal's structure and ground state.", "At its size, the gap in r²SCAN is typically 20 to 40% too narrow, by our tests, and can be under half the real one."]}, "run_times": {"this_property": ["Our DFT code, r²SCAN single point (8 atoms, 48 k-points): 7 s on 4 vCPUs (AMD EPYC).", "Our DFT code, HSE06 single point with band energies (8 atoms, 5×5×5 k-mesh, bands at 3 k-points): 2.2 min on 16 vCPUs (AMD EPYC).", "Our DFT code, r²SCAN single point with band energies (8 atoms, 5×5×5 k-mesh, bands at 4 k-points): 10 s on 4 vCPUs (AMD EPYC).", "Our DFT code, r²SCAN DFPT Γ-point phonons, permittivity and Born charges with their ground state (8 atoms, 128 k-points, 432-point k-mesh for the density and further k-points of its own for the field's response): 2.5 min on 16 vCPUs (AMD EPYC).", "pydefect, finite-size charge corrections, 23 runs: 2 to 3 s each on 4 vCPUs, summing to 50 s.", "Its runs, timed or not, include those on the perfect crystal, and any on an element, but not those behind its hull of competing phases."]}}